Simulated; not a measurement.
{"formula": "La2Ni2Ga", "space_group": "Immm", "property": "optical response and colour of a metal", "method": {"name": "r²SCAN", "program": "dft", "known_error": "In our tests on 21 metals, its reflectance near 633 nm missed the measured one by 4 percentage points in the median, but by 19 to 28 in copper, TiN and AuAl₂, and in an earlier test by 38 in VN."}, "notes": ["The spectrum is that of independent particles, without local fields or spin–orbit coupling. The free electrons' damping isn't calculated, but taken as 0.1 eV. The transitions between bands are smeared by 0.1 eV, and their lifetimes, which would smooth peaks and dips, are left out.", "A reflectance is a flat surface's at normal incidence, and the colour is that of its mirror reflection in daylight. They and ε are means over polarisations. The film is free-standing and has that mean ε, and the sunlight is AM1.5G. The sphere is far smaller than the wavelength, and a value for a range is a mean over photon energy.", "r²SCAN misplaces the f levels of La, so the transitions from or to them are unreliable.", "The lowest plasmon is taken as the first energy at which ε₁ rises through zero with an ε₂ under 2, or under 5 if that zero is sharp. The strongest peak of energy loss can lie far higher. Over 8 eV ε₁ often grazes zero, so the plasmon can be many eV wide, and another zero could have counted. Its energy hasn't been tested against measurement."], "caution": "The crystal's structure or ground state is in some doubt; see the notes after the results.", "values": {"unscreened_plasma_energy_of_free_electrons_eV": 3.47, "least_unscreened_plasma_energy_over_polarisations_eV": 3.37, "polarisation_of_plasmon_and_onset": "none, as they are those of the mean ε", "lowest_plasmon_eV": 12.34, "interband_onset_eV": null, "reflectance_percent": {"450 nm": 56, "550 nm": 57, "633 nm": 58, "650 nm": 57}, "permittivity_at_633_nm": {"ε1": -0.15, "ε2": 25}, "interband_ε2": {"0.5 eV": 54, "0.75 eV": 48, "1 eV": 38, "1.25 eV": 32, "1.5 eV": 29, "2 eV": 25, "3 eV": 15, "5 eV": 6.1}, "plasmonic_quality_−ε1/ε2_at_633_nm": 0.01, "colour_CIELAB": {"L*": 80, "a*": 1, "b*": 1, "C*": 1}, "sunlight_absorbed_by_an_opaque_piece_percent": 41, "daylight_through_a_10_nm_film_percent": 20, "width_of_hyperbolic_range_eV": 0.0, "absorption_of_a_small_sphere_in_water_um2_per_um3": {"400 to 700 nm": 14, "700 to 1350 nm": 4.6}, "mean_interband_ε2_from_800_to_2500_nm": 39}, "structure": {"cell": {"a": 4.353, "b": 5.474, "c": 8.588}, "sites": [["La", "4i", 0, 0, 0.2997], ["Ni", "4g", 0, 0.2544, 0], ["Ga", "2b", 0, 0.5, 0.5]], "relaxed_in": "r²SCAN", "starting_structure": "a calculated one from the Alexandria database"}, "ground_state": {"method": "r²SCAN", "program": "dft", "energy_above_hull_meV_per_atom": 24, "magnetic_order": "none"}, "notes_on_the_results": {"notes": ["The free electrons' plasma energy is 3.47 eV (3.5 along a, 3.5 along b and 3.4 along c). The mean ε₁ first rises through zero at 0.61 eV, but with an ε₂ of 57 that is too damped to count as a plasmon. The lowest zero that is sharp, or has little loss, is the plasmon at 12.34 eV.", "The mean ε₂ of the transitions between bands is already over 1 at 0.3 eV, the lowest energy that is looked at, so no onset is given. A clear window, in which it stays under 1 just above the plasmon, is looked for only where the plasmon lies under 5 eV.", "At 633 nm, by axis, ε is −2.5 + 18i along a, −2.6 + 28i along b and 4.7 + 29i along c. Depending on the polarisation, it reflects 55% along a, 61% along b and 57% along c, a contrast of 6 points.", "The absorption of a small sphere of it in water has no strong, clear peak between 0.5 and 5 eV, but rises to 87 μm² per μm³ by 5 eV. The sphere's plasmon needs ε₁ near −3.5 and a small ε₂.", "From 0.47 eV to 2.06 eV, ε₁ is negative for one polarisation and positive for another. But to count as hyperbolic it has to be larger in size than ε₂ in both, and no such range is 0.05 eV wide. Within that stretch it comes nearest at 1.84 eV, where ε is −5.0 + 20i along a, 1.1 + 29i along b and 6.6 + 26i along c.", "The remaining notes are on the crystal's structure and ground state.", "Another structure of this formula, one from Alexandria in space group C2/c, lies 11 meV per atom below the crystal."]}, "run_times": {"this_property": ["r²SCAN single point with independent-particle optics (5 atoms, 600 k-points, 100 bands, k·p interpolation between the k-points): 80 s on 4 vCPUs (AMD EPYC)."]}}